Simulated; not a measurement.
{"formula": "PuBrCl3", "space_group": "Cmcm", "property": "refractive index and optical absorption", "method": {"name": "r²SCAN+rVV10 by independent particles, moved to HSE06's gap, without excitons, local fields, phonons or spin–orbit coupling", "program": "dft", "known_error": "We have no test on magnets, and in our tests on 54 other crystals with direct gaps over 1.2 eV, it missed the refractive index measured below the gap by 3% on average."}, "notes": ["Spin–orbit coupling, which is left out, splits a partly filled f shell, and may change the gap and this spectrum markedly.", "The onsets share the error of HSE06's gap. We have no test on such magnets, and in our tests on four magnetic dioxides of actinides HSE06 missed the measured gap by 0.3 eV on average.", "The remaining notes are on the crystal's structure and ground state.", "A partly filled 5f shell has several states in r²SCAN, and a calculation can end in one that is up to 0.1 eV per atom above the lowest, with another gap and another ranking of the magnetic orders.", "r²SCAN puts the filled 5f levels of plutonium too high and the empty ones too low, so the real gap may be much wider than r²SCAN's, as it was by 1.5 to 2 eV in our tests of three dioxides.", "r²SCAN+rVV10 can choose the wrong magnetic order, or give one to a crystal that really has none."], "caution": "Some of these results are doubtful; see the notes after them.", "values": {"refractive_index_at_long_wavelengths": 2.03, "electronic_permittivity": 4.1, "refractive_index_at_589_nm": 2.28, "refractive_index_at_589_nm_by_polarisation": {"along a": 1.97, "along b": 2.67, "along c": 2.13}, "birefringence_at_long_wavelengths": 0.409, "birefringence_at_589_nm": 0.701, "abbe_number": null, "onset_of_direct_absorption_at_1_per_μm_eV": 2.25, "onset_above_band_gap_eV": 0.33, "onset_of_direct_absorption_at_10_per_μm_eV": 2.35, "direct_absorption_at_589_nm_per_μm": 0, "efficiency_of_an_ideal_solar_cell_0.5_μm_thick_by_direct_absorption_percent": 15.1}, "structure": {"cell": {"a": 8.157, "b": 8.854, "c": 8.325}, "sites": [["Pu", "4c", 0, 0.0051, 0.25], ["Br", "4c", 0, 0.7047, 0.25], ["Cl", "4c", 0, 0.2867, 0.25], ["Cl", "8e", 0.2076, 0, 0]], "relaxed_in": "r²SCAN+rVV10", "starting_structure": "a calculated one from the Alexandria database"}, "ground_state": {"method": "r²SCAN+rVV10", "program": "dft", "energy_above_hull_meV_per_atom": 59, "magnetic_order": "ferromagnetic", "kind_of_order_is_decided_in_this_method": false}, "notes_on_the_results": {"notes": ["Every transition is moved up by 1.11 eV, which makes the least direct gap 2.12 eV, as in HSE06. The band gap in HSE06 is 1.93 eV, and without phonons nothing is absorbed between the two.", "The transition across r²SCAN+rVV10's least direct gap, at Γ, is forbidden or nearly so: its Kane energy 2|p|²/m is under 0.01 eV. The first transition at that point whose mean Kane energy is 1 eV or more lies 2.30 eV higher.", "Some polarisation reaches 1 per μm at 2.23 eV, and at 2.31 eV all of them do, a spread of 0.09 eV. By axis, it is first reached at 2.28 eV along a, 2.23 eV along b and 2.31 eV along c.", "Up to 9 eV, the mean ε₂, smoothed by 0.1 eV, has 5 peaks, of which the lowest in energy and the most prominent are 1.9 at 2.4 eV, 2.0 at 3.0 eV, 2.5 at 4.6 eV and 2.9 at 6.4 eV.", "The mean index doesn't rise from 656 nm to 486, where it is 2.18 and 2.16, so it has no Abbe number.", "Sunlight (AM1.5G) offers 16.3 mA/cm² above the band gap of 1.93 eV, of which a film 500 nm thick on a mirror, with no reflection at its front, absorbs 10.1 by direct transitions. With only the radiative loss of a perfect absorber with that gap, a film's efficiency would be 15.1%. That is as uncertain as the absorption near the edge.", "The shift exceeds the gap that it corrects, so the strength of the absorption near the edge is uncertain. Where that absorption is strong, the index is uncertain too, even at long wavelengths. In a magnet one shift for all transitions is crude, and those within an ion's own shell, which colour many such crystals, are missing. Local fields would lower the index and the absorption most for light polarised perpendicular to its chains. With Pu, spin–orbit coupling could lower the edge by anything from almost nothing to about 1.2 eV, and no value from this spectrum is corrected for that. If p, d or f levels of Pu form a band edge, spin–orbit coupling mixes them, which can brighten a weak or forbidden transition, though not one that parity forbids, and can shrink the spread between polarisations. r²SCAN+rVV10 misplaces the f levels of Pu, so the transitions from or to them are unreliable.", "The remaining notes are on the crystal's structure and ground state.", "The crystal's relaxation began in space group P2_1/m with 10 atoms in the primitive cell, and ended within 0.03 Å of the higher symmetry of space group Cmcm.", "The ground state's moments on plutonium are the spins alone, without the orbital moments that spin–orbit coupling brings. The real moments on plutonium, and their order, may be quite different, or they may vanish.", "The magnetic order is undecided, since the lowest states are too close to rank with confidence.", "The gap depends on the order: in r²SCAN+rVV10 and on the same k-points, another state, with opposed spins and no net moment, has a gap that is 0.14 eV wider."]}, "run_times": {"this_property": ["HSE06 single point with band energies, 3 runs (10 atoms, 24 k-points, spin-polarised): from 85 s (bands at 1 k-point) to 9.3 min (bands at 5 k-points) on 16 vCPUs, summing to 14 min.", "PBEsol+U single point, 3 runs (10 atoms, 8 k-points, spin-polarised): 17 to 75 s each on 4 vCPUs (Intel Xeon), summing to 1.9 min.", "PBEsol+U search for the lowest filling of the orbitals (10 atoms, 8 k-points, spin-polarised, light settings): 2.0 min on 4 vCPUs (Intel Xeon).", "r²SCAN+rVV10 single point with independent-particle optics, 2 runs (10 atoms, 144 k-points, spin-polarised): 30 s (1 k-point for the optics, 41 empty bands) and 6.9 min (77 empty bands, k·p interpolation between the k-points) on 16 vCPUs.", "Together these used 5.9 vCPU-hours."]}}